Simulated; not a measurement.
{"formula": "BaPt2Al2", "space_group": "P2_1/c", "property": "relaxed structure and formation energy", "method": {"name": "r²SCAN", "program": "our DFT code", "known_error": "On alloys and other crystals with few anions or none in our tests, it missed measured formation enthalpies by 0.05 eV per atom and volumes by 1.5% on average. Its competing phases and elements may have used any of our builds. Put on one zero, their energies agreed within 0.13 meV per atom in nine of ten, but about one magnetic run in fifty ended in another state."}, "notes": ["A learned potential took the relaxation's first steps, and DFT finished it. No distortion of lower symmetry was looked for, except any that an order of spins or orbitals brings, so the crystal may be unstable against one.", "The values with spin–orbit coupling rest on a further run, with no atom moved. All the others leave it out. In our tests on six compounds, our DFT code and VASP differed by 0.01 eV per atom on average in the coupling's effect on the formation energy.", "The hull is built from a list of measured and predicted phases of these elements, in the same method. Most of those were relaxed by a learned potential and then loosely by DFT, which in a few left the potential's cell as it was.", "In our tests the cohesive energies of 22 transition metals missed by 0.4 eV per atom on average, and a compound carries its elements' errors in proportion.", "The states at the Fermi level are averaged over about 0.1 eV.", "A label such as Pt1 counts that element's sites, in the structure's order.", "The formation energy is relative to bcc Ba, fcc Pt and fcc Al."], "structure": {"cell": {"a": 8.472, "b": 6.605, "c": 8.218, "beta": 95.37}, "sites": [["Ba", "4e", 0.2339, 0.1086, 0.0007], ["Pt", "4e", 0.1421, 0.6694, 0.1713], ["Pt", "4e", 0.3741, 0.6013, 0.8904], ["Al", "4e", 0.0753, 0.5793, 0.8744], ["Al", "4e", 0.4367, 0.6492, 0.1871]], "relaxed_in": "r²SCAN", "before_relaxation": {"source": "a calculated one from the Open Quantum Materials Database", "space_group": "P2_1/c", "cell": {"a": 8.549, "b": 6.605, "c": 8.294, "beta": 95.81}, "sites": [["Ba", "4e", 0.2353, 0.1113, 0.0024], ["Pt", "4e", 0.1428, 0.6684, 0.171], ["Pt", "4e", 0.3737, 0.6019, 0.8907], ["Al", "4e", 0.0743, 0.5808, 0.8737], ["Al", "4e", 0.4368, 0.6483, 0.1878]]}}, "values": {"formation_energy_eV_per_atom": -1.024, "energy_above_hull_meV_per_atom": 0, "cohesive_energy_eV_per_atom": 5.14, "band_gap_eV": 0.0, "states_at_fermi_level_per_eV_per_atom": 0.42, "unenhanced_sommerfeld_coefficient_mJ_per_K2_per_mol_of_atoms": 0.98, "density_g_per_cm3": 8.44, "volume_Å3_per_atom": 22.89, "magnetic_order": "none", "formation_energy_with_spin_orbit_eV_per_atom": -1.003, "band_gap_with_spin_orbit_eV": 0.0, "states_at_fermi_level_with_spin_orbit_per_eV_per_atom": 0.39, "dimensions_of_bonding": 3, "is_polar": false, "nearest_neighbours_Å": {"Pt–Al": 2.43, "Ba–Pt": 3.3}, "neighbours": {"Ba": "8 Pt at 3.30 to 4.06 Å, 10 Al at 3.51 to 4.19 Å and 1 Ba at 4.21 Å", "Pt1": "4 Al at 2.46 to 2.52 Å, 2 Pt at 2.96 and 3.20 Å and 3 Ba (1 at 3.30, 1 at 3.35 and 1 at 3.67 Å)", "Pt2": "4 Al at 2.43 to 2.53 Å, 3 Pt (1 at 2.96, 1 at 2.98 and 1 at 3.20 Å) and 4 Ba at 3.59 to 3.87 Å", "Al1": "4 Pt at 2.46 to 2.53 Å, 1 Al at 2.73 Å and 5 Ba at 3.51 to 3.86 Å [1 more Al at 3.84 Å]", "Al2": "4 Pt at 2.43 to 2.49 Å, 2 Al at 3.59 Å and 4 Ba at 3.62 to 3.74 Å"}, "lowest_mixture_of_other_formulas": [{"formula": "BaPtAl", "space_group": "P2_13", "share_of_atoms": 0.6, "formation_energy_eV_per_atom": -0.92, "structure_is_by_analogy": true}, {"formula": "PtAl", "space_group": "P2_13", "share_of_atoms": 0.4, "formation_energy_eV_per_atom": -1.11, "structure_is_from": "the Materials Project"}], "energy_above_that_mixture_meV_per_atom": -28}, "notes_on_the_results": {"notes": ["Another structure of this formula, one built by analogy with a form of BaPt₂In₂, in space group I4/mmm, lies 28 meV per atom above the crystal.", "The relaxed crystal is itself among the listed phases, one built by analogy with a form of BaPt₂Ga₂.", "No lower state came from starting with parallel spins."]}, "run_times": {"relaxation_and_ground_state": ["The learned potential PET-MAD, first guess at the structure, which DFT may not use (20 atoms): 20 s on 4 vCPUs (AMD EPYC).", "Our DFT code, r²SCAN single point (20 atoms, 24 k-points, spin-polarised): 18 s on 4 vCPUs (AMD EPYC).", "Our DFT code, r²SCAN single point, 4 runs (20 atoms): from 10 s (80 k-points, light settings) to 21 s (80 k-points, spin-polarised, light settings) on 16 vCPUs (AMD EPYC), summing to 66 s.", "Our DFT code, r²SCAN relaxation (20 atoms, 90 k-points, 6 steps): 25 s on 16 vCPUs (AMD EPYC).", "Our DFT code, r²SCAN single point with band energies (20 atoms, 96 k-points, bands at 160 k-points): 28 s on 16 vCPUs (AMD EPYC).", "Our DFT code, r²SCAN single point with density of states (20 atoms, 54 k-points, 432-point k-mesh for the density of states): 20 s on 16 vCPUs (AMD EPYC).", "Our DFT code, r²SCAN+SOC single point with density of states (20 atoms, 54 k-points, 432-point k-mesh for the density of states): 85 s on 16 vCPUs (AMD EPYC).", "Together these used 62 vCPU-minutes."]}}